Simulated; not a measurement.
{"material": "amorphous Ge₀.₆B₀.₄O₁.₈ on GaN", "family": "amorphous insulators on GaN and silicon carbide", "design": {"channel": "GaN", "host": "Ge", "guest": "B", "share": 0.4, "nitrogen": 0}, "what": "one periodic stack of amorphous Ge₀.₆B₀.₄O₁.₈ and GaN(0001), with two interfaces", "formula": "Ga120B18Ge27H18N120O90", "method": "Quenched from the melt with the learned potential PET-MAD, and partly relaxed in r²SCAN with the channel's inner planes held. The barriers use this stack's line-up, HSE06 edges for the channel, and dielectric-dependent PBE0 edges for the vibrating glass. The channel is two mirrored halves, whose backs are capped with hydrogen and face each other across a gap.", "check_against_measurements": {"summary": "Barriers for holes were compared with 18 photoemission values from three groups, mostly of simple oxides on GaN. A change of insulator within one group's values was 0.63 eV off, against 1.03 eV for predicting no change, but among the metal oxides alone it was hardly better than predicting no change. Barriers for electrons failed the same check (1.6 eV off, no better than no change), and oxynitrides, the interface's own dipole and the other properties are unchecked.", "properties": {"barrier for holes": {"bar": "missed, with an error in a change of 0.63 eV, where 0.5 was allowed and predicting no change gives 1.03", "least_change_taken_as_resolved": "0.65 eV"}}, "failed": {"barrier for electrons": "an error in a change of 1.63 eV, against a bar of 0.50 and 1.60 for predicting no change"}}, "known_limit": "Against 12 measured cases on GaN and SiC, ten of this method's conduction edges were within about 0.8 eV, as often high as low. MgO's was about 3 eV too low, and that of an oxide of Al and Ti 1.5 eV too high. So a change in the barrier for electrons between insulators was no better than predicting none.", "caveats": ["By our own rule, a cell is partly crystallised if its cations' strongest Bragg peak is over half a perfect crystal's. Glassy ones have 0.15 to 0.4 of it, and some lie between.", "The hybrid's gaps of these glasses can miss those of real films by about 2 eV either way. Silica's is 9.9 eV against a measured 8.9 (Afanas'ev and Stesmans, 2000), and MgO's barriers on GaN are 2.3 eV for holes and 0.1 for electrons, against a measured 1.2 and 2.8 (Supardan and colleagues, 2019)."], "quench_ps": 14.1, "partly_crystallised": false, "strongest_bragg_peak_of_the_cations": 0.204, "barriers_ev": {"electrons": 1.781, "holes": 2.912}, "r2scan_gap_at_one_k_point_ev": 2.212, "largest_force_left_ev_angstrom": 0.107, "structure_from_learned_potential": {"lattice_angstrom": [[9.567, 5.524, 0.0], [-9.567, 5.524, 0.0], [0.0, 0.0, 49.234]], "sites_fractional": [["Ga", 0.0032, 0.4943, 0.5697], ["Ga", 0.1654, 0.8296, 0.5669], ["Ga", 0.0002, 0.0011, 0.5683], ["Ga", 0.1744, 0.3324, 0.572], ["Ga", 0.3431, 0.6705, 0.5736], ["Ga", 0.3329, 0.1578, 0.5706], ["Ga", 0.5081, 0.5017, 0.57], ["Ga", 0.6731, 0.8324, 0.5694], ["Ga", 0.499, 0.9941, 0.5678], ["Ga", 0.6626, 0.3277, 0.5703], ["Ga", 0.8389, 0.6648, 0.5666], ["Ga", 0.8402, 0.1713, 0.5711], ["N", 0.1716, 0.6641, 0.5581], ["N", 0.3317, 0.9968, 0.5553], ["N", 0.1723, 0.1666, 0.5573], ["N", 0.3392, 0.5016, 0.5586], ["N", 0.5057, 0.8294, 0.5566], ["N", 0.4961, 0.3279, 0.5575], ["N", 0.6729, 0.6667, 0.5554], ["N", 0.8344, 0.0032, 0.5568], ["N", 0.6677, 0.1632, 0.5572], ["N", 0.8329, 0.4941, 0.557], ["N", 0.0014, 0.8343, 0.5552], ["N", 0.0097, 0.3319, 0.5566], ["Ga", 0.1682, 0.6655, 0.5177], ["Ga", 0.3333, 0.0006, 0.5163], ["Ga", 0.1683, 0.1678, 0.5176], ["Ga", 0.3338, 0.5004, 0.5184], ["Ga", 0.5002, 0.8316, 0.5173], ["Ga", 0.4992, 0.3325, 0.5176], ["Ga", 0.6668, 0.6667, 0.5165], ["Ga", 0.8328, 0.0008, 0.5173], ["Ga", 0.6674, 0.1663, 0.5175], ["Ga", 0.8329, 0.4983, 0.5171], ["Ga", 0.0001, 0.834, 0.5161], ["Ga", 0.0016, 0.3325, 0.5174], ["N", 0.0, 0.5, 0.5041], ["N", 0.1667, 0.8333, 0.5041], ["N", 0.0, 0.0, 0.5041], ["N", 0.1667, 0.3333, 0.5041], ["N", 0.3333, 0.6667, 0.5041], ["N", 0.3333, 0.1667, 0.5041], ["N", 0.5, 0.5, 0.5041], ["N", 0.6667, 0.8333, 0.5041], ["N", 0.5, 0.0, 0.5041], ["N", 0.6667, 0.3333, 0.5041], ["N", 0.8333, 0.6667, 0.5041], ["N", 0.8333, 0.1667, 0.5041], ["Ga", 0.0, 0.5, 0.4644], ["Ga", 0.1667, 0.8333, 0.4644], ["Ga", 0.0, 0.0, 0.4644], ["Ga", 0.1667, 0.3333, 0.4644], ["Ga", 0.3333, 0.6667, 0.4644], ["Ga", 0.3333, 0.1667, 0.4644], ["Ga", 0.5, 0.5, 0.4644], ["Ga", 0.6667, 0.8333, 0.4644], ["Ga", 0.5, 0.0, 0.4644], ["Ga", 0.6667, 0.3333, 0.4644], ["Ga", 0.8333, 0.6667, 0.4644], ["Ga", 0.8333, 0.1667, 0.4644], ["N", 0.1667, 0.6667, 0.4514], ["N", 0.3333, 1.0, 0.4514], ["N", 0.1667, 0.1667, 0.4514], ["N", 0.3333, 0.5, 0.4514], ["N", 0.5, 0.8333, 0.4514], ["N", 0.5, 0.3333, 0.4514], ["N", 0.6667, 0.6667, 0.4514], ["N", 0.8333, 1.0, 0.4514], ["N", 0.6667, 0.1667, 0.4514], ["N", 0.8333, 0.5, 0.4514], ["N", 0.0, 0.8333, 0.4514], ["N", 1.0, 0.3333, 0.4514], ["Ga", 0.1667, 0.6667, 0.4116], ["Ga", 0.3333, 1.0, 0.4116], ["Ga", 0.1667, 0.1667, 0.4116], ["Ga", 0.3333, 0.5, 0.4116], ["Ga", 0.5, 0.8333, 0.4116], ["Ga", 0.5, 0.3333, 0.4116], ["Ga", 0.6667, 0.6667, 0.4116], ["Ga", 0.8333, 1.0, 0.4116], ["Ga", 0.6667, 0.1667, 0.4116], ["Ga", 0.8333, 0.5, 0.4116], ["Ga", 0.0, 0.8333, 0.4116], ["Ga", 1.0, 0.3333, 0.4116], ["N", 0.0, 0.5, 0.3986], ["N", 0.1667, 0.8333, 0.3986], ["N", 0.0, 0.0, 0.3986], ["N", 0.1667, 0.3333, 0.3986], ["N", 0.3333, 0.6667, 0.3986], ["N", 0.3333, 0.1667, 0.3986], ["N", 0.5, 0.5, 0.3986], ["N", 0.6667, 0.8333, 0.3986], ["N", 0.5, 0.0, 0.3986], ["N", 0.6667, 0.3333, 0.3986], ["N", 0.8333, 0.6667, 0.3986], ["N", 0.8333, 0.1667, 0.3986], ["Ga", 0.0, 0.5, 0.3589], ["Ga", 0.1667, 0.8333, 0.3589], ["Ga", 0.0, 0.0, 0.3589], ["Ga", 0.1667, 0.3333, 0.3589], ["Ga", 0.3333, 0.6667, 0.3589], ["Ga", 0.3333, 0.1667, 0.3589], ["Ga", 0.5, 0.5, 0.3589], ["Ga", 0.6667, 0.8333, 0.3589], ["Ga", 0.5, 0.0, 0.3589], ["Ga", 0.6667, 0.3333, 0.3589], ["Ga", 0.8333, 0.6667, 0.3589], ["Ga", 0.8333, 0.1667, 0.3589], ["N", 0.1667, 0.6667, 0.3459], ["N", 0.3333, 1.0, 0.3459], ["N", 0.1667, 0.1667, 0.3459], ["N", 0.3333, 0.5, 0.3459], ["N", 0.5, 0.8333, 0.3459], ["N", 0.5, 0.3333, 0.3459], ["N", 0.6667, 0.6667, 0.3459], ["N", 0.8333, 1.0, 0.3459], ["N", 0.6667, 0.1667, 0.3459], ["N", 0.8333, 0.5, 0.3459], ["N", 0.0, 0.8333, 0.3459], ["N", 1.0, 0.3333, 0.3459], ["H", 0.3333, 1.0, 0.3252], ["H", 0.1667, 0.1667, 0.3252], ["H", 0.3333, 0.5, 0.3252], ["H", 0.5, 0.8333, 0.3252], ["H", 0.6667, 0.6667, 0.3252], ["H", 0.6667, 0.1667, 0.3252], ["H", 0.8333, 0.5, 0.3252], ["H", 0.0, 0.8333, 0.3252], ["H", 1.0, 0.3333, 0.3252], ["Ga", 0.9982, 0.5022, 0.0033], ["Ga", 0.1719, 0.8422, 0.0024], ["Ga", 0.9945, 0.0008, 0.9986], ["Ga", 0.1731, 0.3364, 0.9993], ["Ga", 0.329, 0.6688, 0.9983], ["Ga", 0.3318, 0.1723, 1.0], ["Ga", 0.505, 0.509, 0.9983], ["Ga", 0.6688, 0.8409, 0.9992], ["Ga", 0.5003, 0.0047, 0.0004], ["Ga", 0.6642, 0.3343, 0.002], ["Ga", 0.8345, 0.6648, 0.002], ["Ga", 0.8284, 0.1674, 1.0], ["N", 0.1674, 0.672, 0.014], ["N", 0.3368, 0.0093, 0.0138], ["N", 0.1628, 0.1649, 0.0126], ["N", 0.3376, 0.5079, 0.0122], ["N", 0.4973, 0.835, 0.0116], ["N", 0.4967, 0.3388, 0.0126], ["N", 0.6713, 0.6738, 0.0128], ["N", 0.8336, 0.0046, 0.0135], ["N", 0.6642, 0.1679, 0.0145], ["N", 0.8304, 0.4995, 0.0152], ["N", 0.0003, 0.8356, 0.0124], ["N", 0.0027, 0.3345, 0.0118], ["Ga", 0.1681, 0.6677, 0.0532], ["Ga", 0.3348, 0.0021, 0.0531], ["Ga", 0.1659, 0.166, 0.0523], ["Ga", 0.3345, 0.5016, 0.052], ["Ga", 0.4996, 0.8332, 0.0519], ["Ga", 0.4992, 0.3343, 0.0524], ["Ga", 0.6667, 0.6676, 0.0524], ["Ga", 0.8334, 0.0004, 0.0525], ["Ga", 0.6665, 0.1664, 0.0533], ["Ga", 0.8326, 0.4998, 0.0539], ["Ga", 1.0, 0.8342, 0.0526], ["Ga", 0.0005, 0.3323, 0.0523], ["N", 0.0, 0.5, 0.0658], ["N", 0.1667, 0.8333, 0.0658], ["N", 0.0, 0.0, 0.0658], ["N", 0.1667, 0.3333, 0.0658], ["N", 0.3333, 0.6667, 0.0658], ["N", 0.3333, 0.1667, 0.0658], ["N", 0.5, 0.5, 0.0658], ["N", 0.6667, 0.8333, 0.0658], ["N", 0.5, 0.0, 0.0658], ["N", 0.6667, 0.3333, 0.0658], ["N", 0.8333, 0.6667, 0.0658], ["N", 0.8333, 0.1667, 0.0658], ["Ga", 0.0, 0.5, 0.1055], ["Ga", 0.1667, 0.8333, 0.1055], ["Ga", 0.0, 0.0, 0.1055], ["Ga", 0.1667, 0.3333, 0.1055], ["Ga", 0.3333, 0.6667, 0.1055], ["Ga", 0.3333, 0.1667, 0.1055], ["Ga", 0.5, 0.5, 0.1055], ["Ga", 0.6667, 0.8333, 0.1055], ["Ga", 0.5, 0.0, 0.1055], ["Ga", 0.6667, 0.3333, 0.1055], ["Ga", 0.8333, 0.6667, 0.1055], ["Ga", 0.8333, 0.1667, 0.1055], ["N", 0.1667, 0.6667, 0.1185], ["N", 0.3333, 1.0, 0.1185], ["N", 0.1667, 0.1667, 0.1185], ["N", 0.3333, 0.5, 0.1185], ["N", 0.5, 0.8333, 0.1185], ["N", 0.5, 0.3333, 0.1185], ["N", 0.6667, 0.6667, 0.1185], ["N", 0.8333, 1.0, 0.1185], ["N", 0.6667, 0.1667, 0.1185], ["N", 0.8333, 0.5, 0.1185], ["N", 0.0, 0.8333, 0.1185], ["N", 1.0, 0.3333, 0.1185], ["Ga", 0.1667, 0.6667, 0.1583], ["Ga", 0.3333, 1.0, 0.1583], ["Ga", 0.1667, 0.1667, 0.1583], ["Ga", 0.3333, 0.5, 0.1583], ["Ga", 0.5, 0.8333, 0.1583], ["Ga", 0.5, 0.3333, 0.1583], ["Ga", 0.6667, 0.6667, 0.1583], ["Ga", 0.8333, 1.0, 0.1583], ["Ga", 0.6667, 0.1667, 0.1583], ["Ga", 0.8333, 0.5, 0.1583], ["Ga", 0.0, 0.8333, 0.1583], ["Ga", 1.0, 0.3333, 0.1583], ["N", 0.0, 0.5, 0.1713], ["N", 0.1667, 0.8333, 0.1713], ["N", 0.0, 0.0, 0.1713], ["N", 0.1667, 0.3333, 0.1713], ["N", 0.3333, 0.6667, 0.1713], ["N", 0.3333, 0.1667, 0.1713], ["N", 0.5, 0.5, 0.1713], ["N", 0.6667, 0.8333, 0.1713], ["N", 0.5, 0.0, 0.1713], ["N", 0.6667, 0.3333, 0.1713], ["N", 0.8333, 0.6667, 0.1713], ["N", 0.8333, 0.1667, 0.1713], ["Ga", 0.0, 0.5, 0.211], ["Ga", 0.1667, 0.8333, 0.211], ["Ga", 0.0, 0.0, 0.211], ["Ga", 0.1667, 0.3333, 0.211], ["Ga", 0.3333, 0.6667, 0.211], ["Ga", 0.3333, 0.1667, 0.211], ["Ga", 0.5, 0.5, 0.211], ["Ga", 0.6667, 0.8333, 0.211], ["Ga", 0.5, 0.0, 0.211], ["Ga", 0.6667, 0.3333, 0.211], ["Ga", 0.8333, 0.6667, 0.211], ["Ga", 0.8333, 0.1667, 0.211], ["N", 0.1667, 0.6667, 0.224], ["N", 0.3333, 1.0, 0.224], ["N", 0.1667, 0.1667, 0.224], ["N", 0.3333, 0.5, 0.224], ["N", 0.5, 0.8333, 0.224], ["N", 0.5, 0.3333, 0.224], ["N", 0.6667, 0.6667, 0.224], ["N", 0.8333, 1.0, 0.224], ["N", 0.6667, 0.1667, 0.224], ["N", 0.8333, 0.5, 0.224], ["N", 0.0, 0.8333, 0.224], ["N", 1.0, 0.3333, 0.224], ["H", 0.3333, 1.0, 0.2447], ["H", 0.1667, 0.1667, 0.2447], ["H", 0.3333, 0.5, 0.2447], ["H", 0.5, 0.8333, 0.2447], ["H", 0.6667, 0.6667, 0.2447], ["H", 0.6667, 0.1667, 0.2447], ["H", 0.8333, 0.5, 0.2447], ["H", 0.0, 0.8333, 0.2447], ["H", 1.0, 0.3333, 0.2447], ["O", 0.0329, 0.6745, 0.9306], ["B", 0.6964, 0.3945, 0.8605], ["O", 0.8612, 0.345, 0.7877], ["O", 0.3364, 0.1145, 0.6103], ["O", 0.3632, 0.5482, 0.719], ["O", 0.5064, 0.6235, 0.7588], ["B", 0.0017, 0.788, 0.6183], ["Ge", 0.6347, 0.7517, 0.7799], ["O", 0.1419, 0.2885, 0.7139], ["O", 0.5523, 0.5395, 0.9621], ["O", 0.0571, 0.4401, 0.8953], ["O", 0.6321, 0.287, 0.6063], ["O", 0.4059, 0.6589, 0.6664], ["O", 0.1295, 0.8317, 0.6053], ["Ge", 0.8779, 0.3291, 0.8911], ["O", 0.2419, 0.3515, 0.9649], ["B", 0.8017, 0.421, 0.6541], ["Ge", 0.202, 0.7262, 0.9452], ["O", 0.7728, 0.7629, 0.9242], ["O", 0.837, 0.1824, 0.871], ["O", 0.8402, 0.9793, 0.6533], ["B", 0.9344, 0.7541, 0.8663], ["Ge", 0.8033, 0.0432, 0.7408], ["O", 0.864, 0.5533, 0.6631], ["O", 0.0007, 0.5384, 0.9671], ["O", 0.7338, 0.1549, 0.7446], ["O", 0.2921, 0.8766, 0.8684], ["O", 0.5683, 0.3174, 0.8727], ["O", 0.9831, 0.0569, 0.8558], ["O", 0.6957, 0.4898, 0.9168], ["O", 0.1873, 0.3437, 0.856], ["O", 0.7372, 0.6927, 0.7958], ["O", 0.3773, 0.7329, 0.744], ["O", 0.8727, 0.6976, 0.6058], ["B", 0.9502, 0.6067, 0.9527], ["O", 0.7746, 0.6003, 0.7086], ["B", 0.5753, 0.0349, 0.6543], ["O", 0.9803, 0.4693, 0.6058], ["O", 0.7979, 0.4347, 0.7365], ["O", 0.7861, 0.9912, 0.707], ["Ge", 0.355, 0.0326, 0.9419], ["O", 0.9839, 0.1451, 0.7478], ["Ge", 0.8238, 0.9228, 0.9419], ["O", 0.9849, 0.696, 0.8484], ["Ge", 0.1962, 0.8946, 0.8945], ["O", 0.3493, 0.5518, 0.8896], ["O", 0.9784, 0.4559, 0.8278], ["O", 0.4189, 0.3275, 0.6438], ["Ge", 0.7025, 0.545, 0.6762], ["O", 0.6983, 0.6711, 0.6543], ["O", 0.7857, 0.1467, 0.964], ["O", 0.7881, 0.2902, 0.9209], ["O", 0.0217, 0.838, 0.8868], ["O", 0.5803, 0.517, 0.6046], ["Ge", 0.8226, 0.086, 0.6768], ["O", 0.5575, 0.6394, 0.8648], ["O", 0.1769, 0.185, 0.8114], ["B", 0.941, 0.3499, 0.8094], ["B", 0.0483, 0.2699, 0.7343], ["B", 0.8131, 0.6471, 0.7812], ["O", 0.1664, 0.9169, 0.7918], ["O", 0.2157, 0.8724, 0.965], ["B", 0.2911, 0.9707, 0.7773], ["O", 0.3179, 0.1577, 0.9606], ["O", 0.6761, 0.8589, 0.9625], ["Ge", 0.0728, 0.2077, 0.8354], ["Ge", 0.8514, 0.3309, 0.7525], ["O", 0.8005, 0.7281, 0.8644], ["Ge", 0.3157, 0.9489, 0.6224], ["B", 0.4178, 0.6355, 0.7407], ["Ge", 0.5196, 0.2549, 0.6328], ["O", 0.6667, 0.3311, 0.9654], ["O", 0.7101, 0.4477, 0.835], ["B", 0.6899, 0.7507, 0.8663], ["O", 0.8994, 0.6105, 0.7937], ["Ge", 0.5524, 0.3284, 0.9079], ["O", 0.8592, 0.2133, 0.6073], ["B", 0.3351, 0.7773, 0.7658], ["Ge", 0.6936, 0.6034, 0.9409], ["Ge", 0.8503, 0.0344, 0.879], ["Ge", 0.9883, 0.9971, 0.638], ["Ge", 0.8905, 0.5525, 0.8268], ["O", 0.8545, 0.346, 0.6438], ["O", 0.4799, 0.0822, 0.6465], ["O", 0.1494, 0.2631, 0.9132], ["O", 0.6853, 0.1186, 0.6707], ["Ge", 0.6967, 0.6743, 0.6195], ["O", 0.3772, 0.1131, 0.783], ["O", 0.3299, 0.8962, 0.7616], ["O", 0.578, 0.8088, 0.8079], ["O", 0.2995, 0.8515, 0.9192], ["Ge", 0.1879, 0.3972, 0.8895], ["O", 0.6533, 0.3621, 0.6589], ["B", 0.3337, 0.9511, 0.8449], ["O", 0.8448, 0.6315, 0.9628], ["O", 0.977, 0.9913, 0.9615], ["Ge", 0.2522, 0.0826, 0.8091], ["O", 0.0123, 0.0326, 0.6043], ["O", 0.4095, 0.9242, 0.8265], ["O", 0.4164, 0.9136, 0.6003], ["O", 0.2458, 0.0428, 0.915], ["O", 0.3677, 0.6509, 0.6102], ["O", 0.4981, 0.0353, 0.9623], ["O", 0.0166, 0.3733, 0.7386], ["O", 0.8204, 0.427, 0.8731], ["Ge", 0.2671, 0.2669, 0.9382], ["O", 0.7019, 0.8796, 0.8695], ["O", 0.2752, 0.8125, 0.646], ["B", 0.1146, 0.2969, 0.6876], ["O", 0.2067, 0.3386, 0.6094], ["Ge", 0.3967, 0.7539, 0.6386], ["O", 0.3001, 0.0546, 0.8414], ["O", 0.296, 0.6613, 0.9609], ["O", 0.2367, 0.3778, 0.6709], ["O", 0.7403, 0.9005, 0.7613], ["O", 0.1397, 0.1249, 0.6543], ["Ge", 0.4026, 0.5291, 0.6859], ["B", 0.8997, 0.3425, 0.6177], ["B", 0.4247, 0.6195, 0.8666], ["O", 0.9731, 0.2467, 0.8133], ["O", 0.8622, 0.038, 0.9143], ["O", 0.5259, 0.4794, 0.6888], ["O", 0.0003, 0.8443, 0.6427], ["O", 0.3626, 0.6588, 0.8469], ["O", 0.5224, 0.1668, 0.9229], ["O", 0.9855, 0.2446, 0.6767], ["B", 0.7926, 0.5562, 0.7329], ["O", 0.6976, 0.8187, 0.6062], ["O", 0.3038, 0.7052, 0.7903], ["Ge", 0.6761, 0.1982, 0.9482], ["Ge", 0.4129, 0.77, 0.8189], ["Ge", 0.2475, 0.2847, 0.6384], ["O", 0.5558, 0.9104, 0.6462], ["O", 0.8013, 0.6416, 0.7538], ["O", 0.4136, 0.3496, 0.9172]]}, "structure_after_r2scan": {"lattice_angstrom": [[9.567, 5.524, 0.0], [-9.567, 5.524, 0.0], [0.0, 0.0, 49.234]], "sites_fractional": [["Ga", 0.0003, 0.4944, 0.5695], ["Ga", 0.1644, 0.8301, 0.567], ["Ga", 0.9978, 0.0013, 0.5691], ["Ga", 0.171, 0.3329, 0.5724], ["Ga", 0.3411, 0.6707, 0.5737], ["Ga", 0.3314, 0.1579, 0.5701], ["Ga", 0.5075, 0.5012, 0.5695], ["Ga", 0.6708, 0.8316, 0.5702], ["Ga", 0.4976, 0.9953, 0.5683], ["Ga", 0.66, 0.3266, 0.5694], ["Ga", 0.837, 0.6645, 0.5668], ["Ga", 0.837, 0.1721, 0.5719], ["N", 0.1697, 0.6641, 0.5582], ["N", 0.3303, 0.9969, 0.5552], ["N", 0.1693, 0.1665, 0.5579], ["N", 0.3376, 0.5011, 0.559], ["N", 0.5042, 0.8297, 0.557], ["N", 0.4938, 0.3279, 0.5567], ["N", 0.672, 0.6676, 0.5555], ["N", 0.832, 0.0032, 0.5574], ["N", 0.6666, 0.1623, 0.5567], ["N", 0.8306, 0.4942, 0.5567], ["N", 0.9999, 0.8349, 0.5555], ["N", 0.0068, 0.3316, 0.5569], ["Ga", 0.168, 0.6656, 0.5178], ["Ga", 0.3334, 0.0006, 0.5163], ["Ga", 0.1677, 0.1677, 0.5178], ["Ga", 0.3334, 0.5002, 0.5185], ["Ga", 0.5003, 0.8319, 0.5176], ["Ga", 0.4988, 0.3325, 0.5172], ["Ga", 0.6669, 0.6672, 0.5166], ["Ga", 0.8322, 0.0008, 0.5177], ["Ga", 0.6673, 0.1658, 0.5174], ["Ga", 0.8327, 0.4986, 0.517], ["Ga", 0.9999, 0.8343, 0.5163], ["Ga", 0.001, 0.3322, 0.5176], ["N", 0.0, 0.5, 0.5041], ["N", 0.1667, 0.8333, 0.5041], ["N", 0.0, 0.0, 0.5041], ["N", 0.1667, 0.3333, 0.5041], ["N", 0.3333, 0.6667, 0.5041], ["N", 0.3333, 0.1667, 0.5041], ["N", 0.5, 0.5, 0.5041], ["N", 0.6667, 0.8333, 0.5041], ["N", 0.5, 0.0, 0.5041], ["N", 0.6667, 0.3333, 0.5041], ["N", 0.8333, 0.6667, 0.5041], ["N", 0.8333, 0.1667, 0.5041], ["Ga", 0.0, 0.5, 0.4644], ["Ga", 0.1667, 0.8333, 0.4644], ["Ga", 0.0, 0.0, 0.4644], ["Ga", 0.1667, 0.3333, 0.4644], ["Ga", 0.3333, 0.6667, 0.4644], ["Ga", 0.3333, 0.1667, 0.4644], ["Ga", 0.5, 0.5, 0.4644], ["Ga", 0.6667, 0.8333, 0.4644], ["Ga", 0.5, 0.0, 0.4644], ["Ga", 0.6667, 0.3333, 0.4644], ["Ga", 0.8333, 0.6667, 0.4644], ["Ga", 0.8333, 0.1667, 0.4644], ["N", 0.1667, 0.6667, 0.4514], ["N", 0.3333, 1.0, 0.4514], ["N", 0.1667, 0.1667, 0.4514], ["N", 0.3333, 0.5, 0.4514], ["N", 0.5, 0.8333, 0.4514], ["N", 0.5, 0.3333, 0.4514], ["N", 0.6667, 0.6667, 0.4514], ["N", 0.8333, 1.0, 0.4514], ["N", 0.6667, 0.1667, 0.4514], ["N", 0.8333, 0.5, 0.4514], ["N", 0.0, 0.8333, 0.4514], ["N", 1.0, 0.3333, 0.4514], ["Ga", 0.1667, 0.6667, 0.4116], ["Ga", 0.3333, 1.0, 0.4116], ["Ga", 0.1667, 0.1667, 0.4116], ["Ga", 0.3333, 0.5, 0.4116], ["Ga", 0.5, 0.8333, 0.4116], ["Ga", 0.5, 0.3333, 0.4116], ["Ga", 0.6667, 0.6667, 0.4116], ["Ga", 0.8333, 1.0, 0.4116], ["Ga", 0.6667, 0.1667, 0.4116], ["Ga", 0.8333, 0.5, 0.4116], ["Ga", 0.0, 0.8333, 0.4116], ["Ga", 1.0, 0.3333, 0.4116], ["N", 0.0, 0.5, 0.3986], ["N", 0.1667, 0.8333, 0.3986], ["N", 0.0, 0.0, 0.3986], ["N", 0.1667, 0.3333, 0.3986], ["N", 0.3333, 0.6667, 0.3986], ["N", 0.3333, 0.1667, 0.3986], ["N", 0.5, 0.5, 0.3986], ["N", 0.6667, 0.8333, 0.3986], ["N", 0.5, 0.0, 0.3986], ["N", 0.6667, 0.3333, 0.3986], ["N", 0.8333, 0.6667, 0.3986], ["N", 0.8333, 0.1667, 0.3986], ["Ga", 0.0, 0.5, 0.3589], ["Ga", 0.1667, 0.8333, 0.3589], ["Ga", 0.0, 0.0, 0.3589], ["Ga", 0.1667, 0.3333, 0.3589], ["Ga", 0.3333, 0.6667, 0.3589], ["Ga", 0.3333, 0.1667, 0.3589], ["Ga", 0.5, 0.5, 0.3589], ["Ga", 0.6667, 0.8333, 0.3589], ["Ga", 0.5, 0.0, 0.3589], ["Ga", 0.6667, 0.3333, 0.3589], ["Ga", 0.8333, 0.6667, 0.3589], ["Ga", 0.8333, 0.1667, 0.3589], ["N", 0.1667, 0.6667, 0.3459], ["N", 0.3333, 1.0, 0.3459], ["N", 0.1667, 0.1667, 0.3459], ["N", 0.3333, 0.5, 0.3459], ["N", 0.5, 0.8333, 0.3459], ["N", 0.5, 0.3333, 0.3459], ["N", 0.6667, 0.6667, 0.3459], ["N", 0.8333, 1.0, 0.3459], ["N", 0.6667, 0.1667, 0.3459], ["N", 0.8333, 0.5, 0.3459], ["N", 0.0, 0.8333, 0.3459], ["N", 1.0, 0.3333, 0.3459], ["H", 0.3333, 1.0, 0.3252], ["H", 0.1667, 0.1667, 0.3252], ["H", 0.3333, 0.5, 0.3252], ["H", 0.5, 0.8333, 0.3252], ["H", 0.6667, 0.6667, 0.3252], ["H", 0.6667, 0.1667, 0.3252], ["H", 0.8333, 0.5, 0.3252], ["H", 0.0, 0.8333, 0.3252], ["H", 1.0, 0.3333, 0.3252], ["Ga", 0.9991, 0.5031, 0.0028], ["Ga", 0.1708, 0.8403, 0.0033], ["Ga", 0.994, 0.999, 0.9983], ["Ga", 0.1697, 0.3299, 0.9965], ["Ga", 0.328, 0.6675, 0.9973], ["Ga", 0.3317, 0.1705, 0.0009], ["Ga", 0.5049, 0.5074, 0.9987], ["Ga", 0.6676, 0.8398, 0.9993], ["Ga", 0.4994, 0.0023, 0.0012], ["Ga", 0.6628, 0.3325, 0.0022], ["Ga", 0.8331, 0.6641, 0.0022], ["Ga", 0.8278, 0.1666, 0.9995], ["N", 0.1684, 0.6706, 0.0141], ["N", 0.3364, 0.0073, 0.0144], ["N", 0.1617, 0.1636, 0.0125], ["N", 0.3331, 0.5024, 0.0105], ["N", 0.4958, 0.8319, 0.0118], ["N", 0.497, 0.3383, 0.0131], ["N", 0.6705, 0.673, 0.0129], ["N", 0.8334, 0.0042, 0.0133], ["N", 0.6642, 0.1665, 0.0146], ["N", 0.8306, 0.4986, 0.0148], ["N", 0.999, 0.8342, 0.0126], ["N", 0.0028, 0.3345, 0.0108], ["Ga", 0.1682, 0.6673, 0.0533], ["Ga", 0.3348, 0.0019, 0.0535], ["Ga", 0.1654, 0.1662, 0.0522], ["Ga", 0.3329, 0.5002, 0.0513], ["Ga", 0.4991, 0.8325, 0.052], ["Ga", 0.4992, 0.3343, 0.0527], ["Ga", 0.6667, 0.6676, 0.0526], ["Ga", 0.8335, 0.0006, 0.0524], ["Ga", 0.6667, 0.1663, 0.0533], ["Ga", 0.8328, 0.4997, 0.0538], ["Ga", 0.9996, 0.8342, 0.0528], ["Ga", 0.0008, 0.3323, 0.0518], ["N", 0.0, 0.5, 0.0658], ["N", 0.1667, 0.8333, 0.0658], ["N", 0.0, 0.0, 0.0658], ["N", 0.1667, 0.3333, 0.0658], ["N", 0.3333, 0.6667, 0.0658], ["N", 0.3333, 0.1667, 0.0658], ["N", 0.5, 0.5, 0.0658], ["N", 0.6667, 0.8333, 0.0658], ["N", 0.5, 0.0, 0.0658], ["N", 0.6667, 0.3333, 0.0658], ["N", 0.8333, 0.6667, 0.0658], ["N", 0.8333, 0.1667, 0.0658], ["Ga", 0.0, 0.5, 0.1055], ["Ga", 0.1667, 0.8333, 0.1055], ["Ga", 0.0, 0.0, 0.1055], ["Ga", 0.1667, 0.3333, 0.1055], ["Ga", 0.3333, 0.6667, 0.1055], ["Ga", 0.3333, 0.1667, 0.1055], ["Ga", 0.5, 0.5, 0.1055], ["Ga", 0.6667, 0.8333, 0.1055], ["Ga", 0.5, 0.0, 0.1055], ["Ga", 0.6667, 0.3333, 0.1055], ["Ga", 0.8333, 0.6667, 0.1055], ["Ga", 0.8333, 0.1667, 0.1055], ["N", 0.1667, 0.6667, 0.1185], ["N", 0.3333, 1.0, 0.1185], ["N", 0.1667, 0.1667, 0.1185], ["N", 0.3333, 0.5, 0.1185], ["N", 0.5, 0.8333, 0.1185], ["N", 0.5, 0.3333, 0.1185], ["N", 0.6667, 0.6667, 0.1185], ["N", 0.8333, 1.0, 0.1185], ["N", 0.6667, 0.1667, 0.1185], ["N", 0.8333, 0.5, 0.1185], ["N", 0.0, 0.8333, 0.1185], ["N", 1.0, 0.3333, 0.1185], ["Ga", 0.1667, 0.6667, 0.1583], ["Ga", 0.3333, 1.0, 0.1583], ["Ga", 0.1667, 0.1667, 0.1583], ["Ga", 0.3333, 0.5, 0.1583], ["Ga", 0.5, 0.8333, 0.1583], ["Ga", 0.5, 0.3333, 0.1583], ["Ga", 0.6667, 0.6667, 0.1583], ["Ga", 0.8333, 1.0, 0.1583], ["Ga", 0.6667, 0.1667, 0.1583], ["Ga", 0.8333, 0.5, 0.1583], ["Ga", 0.0, 0.8333, 0.1583], ["Ga", 1.0, 0.3333, 0.1583], ["N", 0.0, 0.5, 0.1713], ["N", 0.1667, 0.8333, 0.1713], ["N", 0.0, 0.0, 0.1713], ["N", 0.1667, 0.3333, 0.1713], ["N", 0.3333, 0.6667, 0.1713], ["N", 0.3333, 0.1667, 0.1713], ["N", 0.5, 0.5, 0.1713], ["N", 0.6667, 0.8333, 0.1713], ["N", 0.5, 0.0, 0.1713], ["N", 0.6667, 0.3333, 0.1713], ["N", 0.8333, 0.6667, 0.1713], ["N", 0.8333, 0.1667, 0.1713], ["Ga", 0.0, 0.5, 0.211], ["Ga", 0.1667, 0.8333, 0.211], ["Ga", 0.0, 0.0, 0.211], ["Ga", 0.1667, 0.3333, 0.211], ["Ga", 0.3333, 0.6667, 0.211], ["Ga", 0.3333, 0.1667, 0.211], ["Ga", 0.5, 0.5, 0.211], ["Ga", 0.6667, 0.8333, 0.211], ["Ga", 0.5, 0.0, 0.211], ["Ga", 0.6667, 0.3333, 0.211], ["Ga", 0.8333, 0.6667, 0.211], ["Ga", 0.8333, 0.1667, 0.211], ["N", 0.1667, 0.6667, 0.224], ["N", 0.3333, 1.0, 0.224], ["N", 0.1667, 0.1667, 0.224], ["N", 0.3333, 0.5, 0.224], ["N", 0.5, 0.8333, 0.224], ["N", 0.5, 0.3333, 0.224], ["N", 0.6667, 0.6667, 0.224], ["N", 0.8333, 1.0, 0.224], ["N", 0.6667, 0.1667, 0.224], ["N", 0.8333, 0.5, 0.224], ["N", 0.0, 0.8333, 0.224], ["N", 1.0, 0.3333, 0.224], ["H", 0.3333, 1.0, 0.2447], ["H", 0.1667, 0.1667, 0.2447], ["H", 0.3333, 0.5, 0.2447], ["H", 0.5, 0.8333, 0.2447], ["H", 0.6667, 0.6667, 0.2447], ["H", 0.6667, 0.1667, 0.2447], ["H", 0.8333, 0.5, 0.2447], ["H", 0.0, 0.8333, 0.2447], ["H", 1.0, 0.3333, 0.2447], ["O", 0.0205, 0.6773, 0.9292], ["B", 0.6906, 0.3985, 0.8624], ["O", 0.8022, 0.337, 0.7886], ["O", 0.3247, 0.1116, 0.6096], ["O", 0.4022, 0.5713, 0.7209], ["O", 0.5288, 0.699, 0.7587], ["B", 0.9976, 0.7898, 0.6186], ["Ge", 0.6465, 0.8225, 0.7814], ["O", 0.116, 0.4052, 0.7104], ["O", 0.5407, 0.5388, 0.9623], ["O", 0.048, 0.4339, 0.8982], ["O", 0.6083, 0.2605, 0.6036], ["O", 0.407, 0.6659, 0.667], ["O", 0.1247, 0.8339, 0.6054], ["Ge", 0.8691, 0.3313, 0.8922], ["O", 0.1896, 0.3095, 0.9599], ["B", 0.7774, 0.4064, 0.6577], ["Ge", 0.1877, 0.7226, 0.9455], ["O", 0.761, 0.7583, 0.9239], ["O", 0.826, 0.1844, 0.8722], ["O", 0.8312, 0.9727, 0.6564], ["B", 0.9246, 0.7676, 0.8663], ["Ge", 0.7911, 0.0976, 0.7398], ["O", 0.8218, 0.5006, 0.6788], ["O", 0.0093, 0.5618, 0.9671], ["O", 0.7061, 0.1963, 0.7401], ["O", 0.2956, 0.9262, 0.8705], ["O", 0.5642, 0.3102, 0.8744], ["O", 0.9575, 0.0567, 0.8538], ["O", 0.6836, 0.486, 0.917], ["O", 0.1499, 0.3497, 0.8519], ["O", 0.7447, 0.758, 0.7975], ["O", 0.3249, 0.7074, 0.7441], ["O", 0.8693, 0.6973, 0.6062], ["B", 0.9422, 0.6138, 0.952], ["O", 0.7385, 0.6366, 0.7109], ["B", 0.565, 0.0406, 0.6532], ["O", 0.9707, 0.4747, 0.6055], ["O", 0.7266, 0.4618, 0.742], ["O", 0.7615, 0.0109, 0.7088], ["Ge", 0.3472, 0.0295, 0.9447], ["O", 0.9702, 0.2238, 0.7403], ["Ge", 0.8174, 0.9185, 0.9419], ["O", 0.9757, 0.7096, 0.8484], ["Ge", 0.1836, 0.9133, 0.8963], ["O", 0.3355, 0.5427, 0.8864], ["O", 0.9575, 0.4707, 0.824], ["O", 0.4024, 0.332, 0.6396], ["Ge", 0.6829, 0.5411, 0.6803], ["O", 0.7038, 0.6637, 0.6549], ["O", 0.7865, 0.1504, 0.9633], ["O", 0.7643, 0.2868, 0.9202], ["O", 0.0113, 0.8539, 0.8869], ["O", 0.5841, 0.5096, 0.6036], ["Ge", 0.8098, 0.0885, 0.6767], ["O", 0.5464, 0.6447, 0.8624], ["O", 0.1217, 0.1745, 0.8072], ["B", 0.8976, 0.3521, 0.8084], ["B", 0.018, 0.3574, 0.7311], ["B", 0.8025, 0.6935, 0.7827], ["O", 0.1084, 0.897, 0.7925], ["O", 0.2078, 0.8693, 0.9659], ["B", 0.2289, 0.9438, 0.7767], ["O", 0.3194, 0.1566, 0.9628], ["O", 0.6713, 0.8591, 0.9627], ["Ge", 0.0306, 0.2073, 0.8329], ["Ge", 0.8006, 0.3665, 0.7539], ["O", 0.7908, 0.7407, 0.8642], ["Ge", 0.3089, 0.9483, 0.6226], ["B", 0.4185, 0.662, 0.7412], ["Ge", 0.5023, 0.2551, 0.6297], ["O", 0.6597, 0.326, 0.9656], ["O", 0.6969, 0.4603, 0.838], ["B", 0.6762, 0.757, 0.8661], ["O", 0.8592, 0.6218, 0.7943], ["Ge", 0.5422, 0.3202, 0.9094], ["O", 0.8463, 0.2192, 0.608], ["B", 0.2922, 0.759, 0.7665], ["Ge", 0.6806, 0.5995, 0.9409], ["Ge", 0.837, 0.035, 0.8797], ["Ge", 0.9784, 0.9942, 0.6394], ["Ge", 0.871, 0.5676, 0.8268], ["O", 0.8556, 0.365, 0.6447], ["O", 0.4663, 0.0833, 0.646], ["O", 0.1452, 0.2453, 0.9057], ["O", 0.6798, 0.1296, 0.6681], ["Ge", 0.6916, 0.6654, 0.6201], ["O", 0.3134, 0.0888, 0.7795], ["O", 0.2635, 0.8633, 0.7618], ["O", 0.5699, 0.8595, 0.809], ["O", 0.2825, 0.8616, 0.9199], ["Ge", 0.1729, 0.3904, 0.8866], ["O", 0.6382, 0.3703, 0.6528], ["B", 0.3072, 0.9725, 0.8443], ["O", 0.8334, 0.6285, 0.9626], ["O", 0.9705, 0.9785, 0.9612], ["Ge", 0.1971, 0.0714, 0.8064], ["O", 0.9886, 0.0219, 0.6053], ["O", 0.3699, 0.9324, 0.8254], ["O", 0.4078, 0.9118, 0.6002], ["O", 0.2251, 0.0521, 0.9197], ["O", 0.363, 0.6501, 0.6106], ["O", 0.4946, 0.0292, 0.9632], ["O", 0.973, 0.4434, 0.7409], ["O", 0.8187, 0.4316, 0.8732], ["Ge", 0.2417, 0.2357, 0.9344], ["O", 0.6833, 0.8822, 0.8714], ["O", 0.2674, 0.8091, 0.6458], ["B", 0.0979, 0.3385, 0.6865], ["O", 0.1751, 0.3334, 0.6104], ["Ge", 0.3934, 0.7567, 0.6385], ["O", 0.2583, 0.0622, 0.8387], ["O", 0.2954, 0.6686, 0.9596], ["O", 0.2256, 0.3854, 0.6716], ["O", 0.7563, 0.9833, 0.7663], ["O", 0.1315, 0.125, 0.6545], ["Ge", 0.3955, 0.5335, 0.6867], ["B", 0.8896, 0.3499, 0.6181], ["B", 0.4136, 0.6249, 0.8649], ["O", 0.9229, 0.2442, 0.8127], ["O", 0.8583, 0.0372, 0.9149], ["O", 0.4988, 0.4574, 0.686], ["O", 0.9963, 0.8442, 0.6432], ["O", 0.3557, 0.6797, 0.8475], ["O", 0.5054, 0.1547, 0.9237], ["O", 0.9761, 0.2416, 0.6758], ["B", 0.7575, 0.5975, 0.7358], ["O", 0.6828, 0.8056, 0.6072], ["O", 0.2908, 0.7052, 0.7918], ["Ge", 0.6656, 0.1903, 0.9487], ["Ge", 0.3977, 0.7911, 0.8197], ["Ge", 0.2295, 0.2862, 0.6387], ["O", 0.5493, 0.916, 0.6461], ["O", 0.7985, 0.6995, 0.7551], ["O", 0.4045, 0.3428, 0.9189]]}, "definitions": "The barrier for holes is the channel's valence edge less the insulator's, and that for electrons is the insulator's conduction edge less the channel's. By our own rule, the glass's valence edge passes over one filled level for every 20 anions, which in oxides usually puts it 0.2 to 0.7 eV under the highest, and with nitrogen can put it further. Its conduction edge passes over up to as many empty levels that are spread over fewer than ten atoms.", "run_times": ["r²SCAN and HSE06 on the channel's crystal (4 atoms): 11 s on 16 vCPUs (Intel Xeon).", "melt, quench and vibrations of the glass with PET-MAD, 6 runs (126 atoms): 2,141 to 2,274 s each on 4 vCPUs (AMD EPYC).", "r²SCAN relaxation of the glass in the DFT code, 6 runs (126 atoms): 242 to 1,157 s each on 16 vCPUs (AMD EPYC, Intel Xeon).", "levels of the glass in the DFT code, once with HSE06 and twice with dielectric-dependent PBE0, 6 runs (126 atoms): 483 to 1,275 s each on 16 vCPUs (AMD EPYC, Intel Xeon).", "melt and quench of the insulator on the channel with PET-MAD, 10 runs (303 atoms): 736 to 1,977 s each on 16 vCPUs (AMD EPYC, Intel Xeon).", "r²SCAN relaxation of the stack in the DFT code, 10 runs (393 atoms): 445 to 1,421 s each on 16 vCPUs (AMD EPYC, Intel Xeon)."]}